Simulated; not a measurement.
{"reaction": "[Cu(NH₃)₂(H₂O)₄]²⁺ + e⁻ ⇌ [Cu(NH₃)₂]⁺ + 4 H₂O", "what": "Reduction of Cu(II) with 2 × ammonia, at a net charge of +2, to Cu(I), with no proton", "ligand": {"name": "ammonia", "as_a_neutral_molecule": "NH₃", "SMILES_without_its_movable_protons,_and_with_its_donors_numbered": "[NH3:1]"}, "about": "An equilibrium in water at 25 °C and infinite dilution, of the sort that decides what wet etches, cleans and polishes dissolve and keep in solution. A complex here has one central atom, and is given in its lowest form found, with whatever number of bound waters that has. Ions and ligands are crossed to fill series, so many of these species would really precipitate, polymerise or react further, or form too slowly to be seen, and none of that is considered.", "series": ["Reduction of M(II) with 2 × ammonia, at a net charge of +2, to M(I), with no proton", "Reduction of Cu(II) with 2 × L, at a net charge of +2, to Cu(I), with no proton", "Reduction of Cu(II) with n × ammonia, at a net charge of +2, to Cu(I), with no proton", "Reduction of Cu(II) with 2 × ammonia, at a net charge of q, to Cu(I), with no proton"], "method": {"solvent": "There are two models of the water, both inside a continuum. The fuller one gives each solute 12 explicit outer waters, beyond any that are bound to its centre. The other has no outer waters. The continuum has no hydrogen bonds, and hydrates small or highly charged ions too weakly, so without outer waters a reaction that neutralises charge is often too favourable by many powers of ten.", "structures": "The learned potential OrbMol-v2, with a cheap continuum and corrections from DFT, searched the number of bound waters, the donors, the protons' places, the shape and the conformation. The lowest forms were then relaxed in B3LYP-D4 by PySCF, in C-PCM water with SMD's radii, with def2-SVP on H to F, def2-TZVP on heavier atoms (less the main groups' f functions), and diffuse functions on N, chalcogens and halogens. They were ranked by their free energy in ωB97M-V, the main method, less 8 kJ/mol for each bound water, which is our estimate of its gain from outer waters. The lowest was given outer waters, as were any close second and any likely form with one or two more bound waters, which may last only among outer ones. The lowest of those was then taken, by that method and the potential's vibrations, or by DFT's own where those were in doubt. It's used in every method. The model with no outer waters uses the form from which that cluster was begun, which needn't be its own lowest. Except under its clusters, a species is described below as it is with no outer waters.", "outer_waters": "The learned potential searched about 250 arrangements of the outer waters on that form, and B3LYP-D4 relaxed the whole of the likeliest cluster in which the solute keeps its protons and ligands. Its vibrations are from one-sided differences of DFT's forces, less the potential's estimate of their anharmonic error. A solute X has the chemical potential of X(H₂O)₁₂, less that of (H₂O)₁₂ at a twelfth of the liquid's concentration. One minimum so stands for the liquid's many arrangements. Bound waters may come off as it relaxes, which leaves more than 12 outer ones, and those further ones are subtracted at water's own chemical potential. The solute's conformation isn't searched again among the waters, so it may keep an inner hydrogen bond that they would really open. A free ligand, or an ion with only water's ligands, usually has the mean of two or three independent searches. Any CCSD(T) value with outer waters is ωB97M-V's, plus what CCSD(T) changes in the reaction without them, in which each proton is for this counted as H₃O⁺ less H₂O. There is none if a species has another form among the waters.", "free_energies": "All methods share the terms for nuclear motion: a rigid rotor with B3LYP-D4's unscaled harmonic vibrations, from differences of its forces, with Grimme's free-rotor entropy for modes under about 100 cm⁻¹. Small imaginary wavenumbers, which waters' nearly free turns often give, count as real. The terms include the spin's multiplicity and the symmetry number, which for a complex and its clusters is that of its donors on the nearest ideal polyhedron, halved if it's chiral and its ligand isn't. A linear complex has the whole molecule's, if that is larger. Other forms, conformers and orbital degeneracy aren't counted. Solutes are at 1 mol/L, and water is the pure liquid.", "energies": "Final energies are single points by PySCF, in the def2-TZVPD basis with density fitting, in SMD's continuum of water at 25 °C, with SMD18's radii for Br and I and at least 2 Å for each metal. Elements past Kr have def2's scalar-relativistic core potentials, and there is no other relativity, no spin–orbit coupling and no counterpoise correction. The second continuum is C-PCM, with 1.2 times the van der Waals radii (1.32 Å for H, and at least 2.4 Å for metals) and no surface tensions. The values in a vacuum are on the same structures. There most ions with two or more negative charges don't bind their last electrons, which only the basis holds in. Open shells are unrestricted. Several fillings of the centre's open shell were tried where its levels lie close.", "water": "With outer waters, a water molecule's chemical potential is the step from (H₂O)₁₂ to (H₂O)₁₃, by the means of about 16 searches of each. Without them, it's that of one molecule in the continuum, at 55.34 mol/L.", "protons": "With outer waters, the proton's chemical potential is calculated, as the step from (H₂O)₁₂ to H⁺(H₂O)₁₂. Without them it isn't calculated: its hydration free energy is −1112.5 kJ/mol, which Tissandier and colleagues derived from measurements (as given by Kelly, Cramer and Truhlar, J. Phys. Chem. B 111, 408).", "electrons": "The electron is at the standard hydrogen electrode, with H₂ gas at 1 bar calculated in the same method.", "properties": "Charges, spins and Wiberg's bond orders are of ωB97M-V's orbitals in SMD, in intrinsic atomic orbitals that are built on the free atoms' Hartree–Fock orbitals. The frontier levels are that calculation's too, where the lowest empty one is often a diffuse state, and the dipole is about the centre of mass.", "tests": "Of 464 species that were searched again with twice the starts, 13 came out over 14 kJ/mol lower with outer waters, which is 2.5 powers of ten in a constant, and 13 as much higher. The largest fall was 25 kJ/mol. Of 925 searches of outer waters on ions that had several, 1 ended over 25 kJ/mol above their middle one, or the lower of two. Such a stray is left out, but wouldn't be noticed in a complex with a ligand, which nearly always has only one. In 189 reactions with no outer waters, ωB97M-V/def2-QZVPPD was 2.9 kJ/mol from the main method on average (4.2% of their free energies' mean size). In 189 reactions with no outer waters, ωB97M-V by Psi4 was 0.9 kJ/mol from the main method on average (1.3% of their free energies' mean size).", "runs": "The runs below include those on rival forms, whose warnings needn't apply to the forms that are used."}, "results": [{"model": "with 12 outer waters", "equation": "[Cu(NH₃)₂(H₂O)₄]²⁺ + e⁻ ⇌ [Cu(NH₃)₂]⁺ + 4 H₂O", "known_error": "Against 76 potentials that were measured, or follow from measured constants, ωB97M-V's values with 12 outer waters were 0.20 V off on average (34% of their mean size), with a mean error of +0.12. The other methods' average misses were: PBE0-D3(BJ) 0.19, r²SCAN-D4 0.31, CCSD(T) 0.08 (on 12). Between like-charged cases that differ only in the ion or the ligand, the 104 changes were off by 35% of their measured mean size, and 96% of the 83 of 0.2 V or more had the right sign. Within one oxidation state, the 46 changes were off by 14% of their measured mean size, and 100% of the 35 of 0.2 V or more had the right sign. The check of ωB97M-V, whose marks were 0.3 V, 50% and 85%, was passed. For the 13 with this case's charges, the mean error was +0.08, with a standard deviation of 0.17. For the 12 with this ion, the mean error was −0.09, with a standard deviation of 0.09. For the 5 with this ligand, the mean error was +0.09, with a standard deviation of 0.03.", "scatter": "Independent searches of one solute's outer waters scatter by about 6 kJ/mol, which here is a standard deviation of about 0.08 in the value.", "standard potential against the hydrogen electrode, in V": {"ωB97M-V": 0.17, "PBE0-D3(BJ)": 0.33, "r²SCAN-D4": 0.11}, "agreement": "The 3 methods agree in sign, and span 0.22, or 129% of ωB97M-V's value. They share the structures and the model of the water, whose errors aren't in that spread."}, {"model": "with no outer waters", "equation": "[Cu(NH₃)₂(H₂O)₄]²⁺ + e⁻ ⇌ [Cu(NH₃)₂]⁺ + 4 H₂O", "known_error": "Against 76 potentials that were measured, or follow from measured constants, ωB97M-V's values with no outer waters were 0.47 V off on average (83% of their mean size), with a mean error of +0.43. The other methods' average misses were: PBE0-D3(BJ) 0.36, r²SCAN-D4 0.27, LC-ωPBE-D3(BJ) 0.44, CCSD(T) 0.29 (on 12). Between like-charged cases that differ only in the ion or the ligand, the 104 changes were off by 29% of their measured mean size, and 99% of the 83 of 0.2 V or more had the right sign. Within one oxidation state, the 46 changes were off by 18% of their measured mean size, and 100% of the 35 of 0.2 V or more had the right sign. The check of ωB97M-V, whose marks were 0.3 V, 50% and 85%, was missed. For the 13 with this case's charges, the mean error was +0.54, with a standard deviation of 0.17. For the 12 with this ion, the mean error was +0.38, with a standard deviation of 0.18. For the 5 with this ligand, the mean error was +0.44, with a standard deviation of 0.12.", "standard potential against the hydrogen electrode, in V": {"ωB97M-V": 0.87, "PBE0-D3(BJ)": 0.71, "r²SCAN-D4": 0.47, "LC-ωPBE-D3(BJ)": 0.96}, "agreement": "The 4 methods agree in sign, and span 0.49, or 56% of ωB97M-V's value. They share the structures and the model of the water, whose errors aren't in that spread.", "in_another_continuum": {"ωB97M-V in C-PCM": 0.92}}], "free_energy's_parts_kJ_per_mol, with H₂ as the reductant": {"ωB97M-V energy in a vacuum": 637.4, "ωB97M-V SMD solvation": 510.4, "the protons' cited hydration": -1112.5, "B3LYP-D4 nuclear motion, with spin and symmetry": -119.6, "total with no outer waters": -84.3, "ωB97M-V change to the model with outer waters": 68.2, "total with 12 outer waters": -16.1}, "species": [{"species": "[Cu(NH₃)₂(H₂O)₄]²⁺", "spin": "doublet", "spins_tried": ["doublet"], "ωB97M-V_⟨S²⟩": 0.751, "coordination_number": 6, "shape": "octahedral", "opposite_each_other": ["H₂O and H₂O", "H₂O and H₂O", "NH₃ and NH₃"], "bonds_to_the_centre": [{"donor": "NH₃", "B3LYP-D4_lengths_Å": [1.988, 1.989], "ωB97M-V_bond_orders": [0.27, 0.27]}, {"donor": "H₂O", "B3LYP-D4_lengths_Å": [2.219, 2.219, 2.249, 2.278], "ωB97M-V_bond_orders": [0.11, 0.1, 0.1, 0.09]}], "ωB97M-V_charges_e": {"Cu": 1.42, "NH₃, on average": 0.17, "H₂O, on average": 0.06}, "ωB97M-V_spin_on_the_centre": 0.76, "most_positive_proton": {"on": "O", "ωB97M-V_charge_e": 0.428, "B3LYP-D4_bond_length_Å": 0.971}, "ωB97M-V_levels_eV": {"highest filled": -10.718, "lowest empty": -0.695}, "ωB97M-V_dipole_D": 5.89, "ωB97M-V_SMD_solvation_energy_kJ_per_mol": -882.1, "B3LYP-D4_zero_point_energy_kJ_per_mol": 454.1, "symmetry_number": 8, "searched": {"relaxations by the learned potential": 352, "constitutions ranked by DFT": 14, "forms that DFT began to relax": 9}, "other_forms": [{"form": "[Cu(NH₃)₂(H₂O)₃]²⁺", "spin": "doublet", "shape": "square pyramidal", "donors": {"NH₃": 2, "H₂O": 3}, "free_energy_above_it_with_no_outer_waters_kJ_per_mol": {"ωB97M-V": 6.0, "PBE0-D3(BJ)": 3.9, "r²SCAN-D4": 6.9, "LC-ωPBE-D3(BJ)": 0.5}}], "B3LYP-D4_harmonic_wavenumbers_cm⁻¹": "32i 9 35 39 49 61 70 75 81 92 116 153 167 168 172 178 235 242 256 358 381 408 413 421 457 468 507 513 528 642 649 670 678 1225 1230 1573 1576 1576 1580 1580 1583 1584 1597 3449 3453 3561 3562 3566 3566 3750 3753 3758 3758 3827 3828 3832 3834", "B3LYP-D4_atoms_Å": "Cu 0.000 0.000 0.000; N -0.436 0.055 1.940; H -0.306 0.993 2.327; H 0.156 -0.580 2.482; H -1.409 -0.213 2.113; N 0.428 -0.096 -1.939; H 1.271 -0.646 -2.125; H -0.337 -0.513 -2.475; H 0.586 0.842 -2.315; O -0.406 -2.211 0.008; O 2.171 -0.179 0.425; O 0.318 2.254 -0.072; O -2.108 0.436 -0.542; H -0.272 2.747 0.520; H -2.683 -0.323 -0.352; H 2.437 0.171 1.291; H -0.163 -2.664 0.832; H 2.458 -1.106 0.434; H -2.483 1.166 -0.023; H 1.213 2.494 0.218; H 0.037 -2.719 -0.690", "its_clusters_with_outer_waters": [{"hydrogen_bonds_given_to_the_outer_waters": 9, "hydrogen_bonds_taken_from_them": 3, "ωB97M-V_charge_on_them_e": 0.39, "B3LYP-D4_bonds_to_the_centre_Å": {"NH₃": [2.002, 2.004], "H₂O": [2.087, 2.108, 2.413, 2.446]}, "ωB97M-V_chemical_potential_less_that_with_no_outer_waters_kJ_per_mol": -7.6}], "the_first_cluster's_B3LYP-D4_atoms_Å": "Cu 0.000 0.000 0.000; N -0.249 0.302 1.965; H -0.384 1.293 2.177; H 0.557 -0.015 2.508; H -1.072 -0.200 2.310; N 0.177 -0.258 -1.978; H 1.154 -0.194 -2.274; H -0.181 -1.155 -2.313; H -0.339 0.479 -2.462; O 0.161 -2.052 0.343; O 2.420 0.237 0.263; O -0.071 2.068 -0.402; O -2.402 -0.012 -0.239; H -0.982 2.434 -0.290; H -2.671 -0.590 -0.984; H 2.744 -0.174 1.094; H 0.601 -2.270 1.213; H 2.818 -0.275 -0.481; H -2.667 0.911 -0.442; H 0.542 2.554 0.194; H 0.673 -2.535 -0.357; O 2.090 2.770 1.128; H 2.709 3.457 0.839; H 2.397 1.926 0.707; O 2.350 1.852 3.719; H 2.212 2.279 2.839; H 1.477 1.850 4.140; O 1.328 -2.637 2.669; H 0.706 -2.604 3.411; H 1.975 -1.906 2.832; O -0.726 -3.294 -3.332; H -1.522 -2.904 -2.891; H -0.637 -2.818 -4.171; O -3.455 4.167 -2.581; H -2.694 4.511 -3.075; H -3.947 3.638 -3.230; O 1.426 -3.309 -1.686; H 1.708 -4.224 -1.538; H 0.678 -3.351 -2.340; O -2.298 -3.343 0.475; H -1.386 -2.971 0.440; H -2.744 -2.749 1.117; O -2.831 -2.201 -1.929; H -2.747 -2.699 -1.071; H -3.711 -2.416 -2.272; O -2.709 2.723 -0.388; H -2.989 3.252 -1.177; H -3.154 3.122 0.374; O 3.113 -0.594 2.819; H 4.021 -0.777 3.102; H 2.860 0.270 3.240; O -3.125 -1.196 2.087; H -4.027 -1.001 2.380; H -2.994 -0.673 1.257; O 3.240 -1.241 -1.893; H 2.679 -2.052 -1.871; H 4.153 -1.556 -1.967"}, {"species": "[Cu(NH₃)₂]⁺", "spin": "singlet", "coordination_number": 2, "shape": "linear", "bonds_to_the_centre": [{"donor": "NH₃", "B3LYP-D4_lengths_Å": [1.919, 1.919], "ωB97M-V_bond_orders": [0.28, 0.28]}], "ωB97M-V_charges_e": {"Cu": 0.69, "NH₃, on average": 0.16}, "most_positive_proton": {"on": "N", "ωB97M-V_charge_e": 0.345, "B3LYP-D4_bond_length_Å": 1.025}, "ωB97M-V_levels_eV": {"highest filled": -9.398, "lowest empty": 0.705}, "ωB97M-V_dipole_D": 0.02, "ωB97M-V_SMD_solvation_energy_kJ_per_mol": -248.5, "B3LYP-D4_zero_point_energy_kJ_per_mol": 201.0, "B3LYP-D4_symmetric_stretch_of_the_bonds_to_the_centre_cm⁻¹": 433, "symmetry_number": 6, "searched": {"relaxations by the learned potential": 352, "constitutions ranked by DFT": 7, "forms that DFT began to relax": 6}, "B3LYP-D4_harmonic_wavenumbers_cm⁻¹": "25i 139 140 433 532 606 607 644 644 1226 1228 1576 1577 1578 1578 3445 3445 3544 3544 3544 3545", "B3LYP-D4_atoms_Å": "Cu 0.000 0.000 0.000; N 1.440 -0.722 -1.042; H 2.358 -0.448 -0.679; H 1.425 -1.747 -1.061; H 1.403 -0.410 -2.018; N -1.444 0.721 1.038; H -1.607 0.186 1.897; H -2.328 0.721 0.519; H -1.269 1.690 1.323", "its_clusters_with_outer_waters": [{"hydrogen_bonds_given_to_the_outer_waters": 1, "hydrogen_bonds_taken_from_them": 0, "ωB97M-V_charge_on_them_e": 0.07, "B3LYP-D4_bonds_to_the_centre_Å": {"NH₃": [1.928, 1.931]}, "ωB97M-V_chemical_potential_less_that_with_no_outer_waters_kJ_per_mol": 17.4}], "the_first_cluster's_B3LYP-D4_atoms_Å": "Cu 0.000 0.000 0.000; N 1.451 0.178 -1.261; H 2.162 0.835 -0.927; H 1.926 -0.718 -1.408; H 1.155 0.507 -2.183; N -1.498 -0.127 1.207; H -1.352 -0.826 1.951; H -2.365 -0.383 0.727; H -1.680 0.765 1.675; O 1.968 -0.842 1.711; H 2.186 -1.309 2.551; H 2.832 -0.754 1.248; O 4.482 -1.014 0.579; H 5.073 -0.272 0.381; H 4.804 -1.406 1.431; O -0.315 -1.893 -3.350; H -0.487 -0.939 -3.320; H 0.669 -1.975 -3.441; O -1.181 -2.045 3.517; H -0.625 -2.850 3.388; H -2.018 -2.362 3.887; O 2.449 -2.213 4.102; H 1.846 -1.579 4.562; H 1.875 -2.971 3.847; O 1.092 1.437 2.983; H 1.850 2.009 3.175; H 1.458 0.699 2.438; O 5.020 -2.074 3.031; H 4.131 -2.146 3.451; H 5.378 -2.974 3.039; O 3.348 -2.907 -1.149; H 2.563 -3.121 -0.592; H 3.824 -2.222 -0.630; O 2.382 -2.251 -3.601; H 2.776 -2.450 -2.711; H 2.838 -1.453 -3.907; O 1.164 -3.239 0.547; H 1.348 -2.339 0.906; H 0.338 -3.150 0.006; O -1.064 -3.090 -1.012; H -0.819 -2.623 -1.852; H -1.773 -2.556 -0.624; O 0.530 -0.433 5.015; H 0.711 0.306 4.390; H -0.162 -0.964 4.559; O 0.638 -4.059 3.067; H 0.510 -5.010 3.198; H 0.811 -3.925 2.098"}], "run_times": ["a search by a learned potential (OrbMol-v2, with a cheap continuum), with single points by B3LYP-D4 in C-PCM water in PySCF, 3 runs (3 to 21 atoms): 18 to 275 s each on 8 vCPUs (AMD EPYC).", "relaxation of the likeliest forms by B3LYP-D4 in C-PCM water, in PySCF (21 atoms): 795 s on 8 vCPUs (AMD EPYC).", "a search by a learned potential (OrbMol-v2, with a cheap continuum), with single points and forces by B3LYP-D4 in C-PCM water in PySCF, 2 runs (15 to 21 atoms): 132 to 335 s each on 8 vCPUs (AMD EPYC).", "relaxation of the likeliest forms by B3LYP-D4 in C-PCM water, in PySCF, 3 runs (3 to 15 atoms): 17 to 172 s each on 4 vCPUs (AMD EPYC).", "vibrations by B3LYP-D4 in C-PCM water, in PySCF, 3 runs (2 to 9 atoms): 5 to 108 s each on 4 vCPUs (AMD EPYC, Intel Xeon).", "def2-TZVPD single points in PySCF, in four functionals in SMD water, and in ωB97M-V also in C-PCM and a vacuum, 7 runs (2 to 21 atoms): 5 to 624 s each on 4 vCPUs (AMD EPYC, Intel Xeon).", "vibrations by B3LYP-D4 in C-PCM water, in PySCF, 2 runs (18 to 21 atoms): 375 to 446 s each on 16 vCPUs (Intel Xeon).", "a search of outer waters by a learned potential (OrbMol-v2, with a cheap continuum), 3 runs (45 to 57 atoms): 587 to 968 s each on 32 vCPUs (AMD EPYC, Intel Xeon).", "relaxation with outer waters by B3LYP-D4 in C-PCM water, in PySCF, 3 runs (45 to 57 atoms): 975 to 1,749 s each on 16 vCPUs (AMD EPYC, Intel Xeon).", "vibrations with outer waters by B3LYP-D4 in C-PCM water, in PySCF, 4 runs (48 to 57 atoms): 1,895 to 2,329 s each on 32 vCPUs (AMD EPYC).", "def2-TZVPD single points in PySCF, in three functionals in SMD water, 3 runs (45 to 57 atoms): 536 to 1,670 s each on 16 vCPUs (AMD EPYC).", "a search for forms with more bound waters by a learned potential (OrbMol-v2, with a cheap continuum), with single points by B3LYP-D4 in C-PCM water in PySCF (15 atoms): 30 s on 8 vCPUs (AMD EPYC).", "relaxation by B3LYP-D4 in C-PCM water, in PySCF (2 atoms): 17 s on 4 vCPUs (AMD EPYC)."]}